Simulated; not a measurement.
{"material": "TiRu on c-BN(110)", "family": "contacts to nitride semiconductors", "design": {"semiconductor": "c-BN", "face": "(110)", "contact": "TiRu"}, "name": "TiRu on c-BN(110)", "semiconductor": "c-BN", "semiconductor_face": "(110)", "contact": "TiRu", "contact_structure": "relaxed from COD 1537946", "contact_space_group": "Pm-3m", "spin": "none, so any magnetic order is left out", "terminating_element": null, "segregated_element": null, "method": "Periodic cells of alternating semiconductor and contact, each with two interfaces and its own orientation of the contact, which takes the strain. The learned potential PET-MAD chose each cell's endings and arrangement. Our DFT code then relaxed all but the semiconductor's middle in r²SCAN (PAW, 480 eV). A barrier joins r²SCAN's Fermi level to the bulk's HSE06 band edges through the electrostatic potential in that middle, with spin–orbit coupling in the valence edge. It and the interface energy are means of the cell's two interfaces. The interface energy is against the bulk semiconductor and the strained contact, whose strain energy is the learned potential's, at the chemical potentials given, which are in the middle of any range that is left free, and against the pure element for any added atoms. That with no reservoir has each cell at the potentials that favour it least, of those that the two crystals allow. A relaxation has settled once its forces are under 0.12 eV/Å and the next step promises under 0.03 eV, or once they are under 0.35 eV/Å and two steps have gained under 0.03 eV.", "check_against_measurements": {"summary": "This method failed its comparison with measurements on such contacts. Against published electron barriers of 13 contacts on GaN and AlN, it was 1.16 eV off (root mean square), though studies of n-type and p-type layers differ by more than that among themselves. Within one study, the difference between two contacts was 1.00 eV off, which is worse than the 0.42 eV of predicting none. AlGaN₂, BN, most compounds and interface energies are unchecked. That comparison came before the search was made to favour stoichiometric faces, and a rerun of most of its cases was still worse than predicting none. The calculated gaps of GaN and AlN are 3.15 and 5.61 eV, against a measured 3.43 (Liu et al., MRS Proceedings) and 6.02 (Physical Review B 82, 075208, 2010). So these values are this method's, and aren't known to be a real contact's.", "properties": {}}, "notes": ["with one cell, the barrier is that of the arrangement found, and another search could give a different one", "every interface is clean and at 0 K; the search lets the outer 3 to 4 Å of each crystal mix, which for a reactive metal can take up most or all of the contact, as that may be only 11 Å thick", "the search is short and can miss the lowest arrangement, and the barriers have no image lowering or band bending", "the k-mesh is shifted to leave out the zone's centre, so states at a band's very edge aren't sampled; a negative barrier means that the Fermi level lies in the band, and its size is rough", "VASP supplied the band edges' small steps from the k-mesh to the true extrema, and the spin–orbit shift", "in choosing the cells, any more or less N than a stoichiometric face has was priced at whichever end of the semiconductor's range of chemical potentials favours it least"], "electron_barrier_eV": 2.98, "hole_barrier_eV": 2.8, "hse06_band_gap_eV": 5.78, "interface_energy_J_per_m2": 3.05, "interface_energy_with_no_reservoir_J_per_m2": 3.05, "values_are": "means over the cells", "cells_without_a_result": 0, "barrier_standard_error_eV": 0.27, "barrier_standard_error_is": "from the 0.27 eV by which such a contact's cells usually scatter", "chemical_potentials_against_the_elements_eV": {"B": -1.32, "N": -1.32, "Ti": -0.85, "Ru": -0.85}, "cells": [{"contact_face": "(110)", "contact_strains_percent": [2.1, 2.1], "area_angstrom2": 27.7, "formula": "B48N48Ru14Ti14", "electron_barrier_eV": 2.98, "hole_barrier_eV": 2.8, "interface_energy_J_per_m2": 3.05, "k_mesh": [6, 4, 1], "largest_force_eV_per_angstrom": 0.254, "relaxation_settled": true, "thickest_mixed_layer_angstrom": 0.0, "contact_atoms": 28, "contact_atoms_over_3.6_angstrom_from_the_semiconductors": 20, "structure_from_the_learned_potential": {"lattice_angstrom": [[2.555, 3.613, 0.0], [-5.11, 3.613, 0.0], [1.274, -1.805, 35.768]], "species": ["Ti", "Ti", "Ru", "Ru", "Ru", "Ti", "Ru", "Ti", "N", "B", "N", "B", "N", "B", "N", "B", "N", "N", "B", "B", "N", "N", "B", "B", "B", "N", "B", "N", "B", "N", "B", "N", "N", "B", "B", "N", "N", "B", "N", "N", "N", "B", "B", "B", "N", "N", "N", "B", "B", "B", "N", "N", "N", "B", "B", "B", "N", "N", "N", "B", "B", "B", "N", "N", "N", "B", "B", "B", "N", "N", "N", "B", "B", "B", "N", "N", "B", "N", "B", "B", "N", "B", "B", "N", "N", "B", "N", "B", "N", "B", "B", "N", "B", "N", "B", "N", "B", "N", "B", "N", "B", "N", "B", "N", "Ti", "Ru", "Ti", "Ru", "Ru", "Ru", "Ti", "Ti", "Ru", "Ru", "Ti", "Ti", "Ru", "Ru", "Ti", "Ti", "Ru", "Ru", "Ti", "Ti"], "cartesian_positions_angstrom": [[-3.727, 4.763, -13.58], [-1.199, 2.956, -13.581], [1.364, 3.853, -13.583], [-1.176, 5.671, -13.576], [0.007, 1.995, -11.479], [-2.455, 6.59, -11.458], [-2.363, 3.899, -11.465], [0.053, 4.78, -11.404], [-2.556, 2.625, -9.631], [-1.326, 5.422, -9.535], [0.026, 2.714, -9.496], [-1.218, 1.882, -9.494], [-2.562, 6.295, -9.48], [1.271, 1.895, -9.466], [-3.832, 4.478, -8.323], [-2.559, 3.583, -8.315], [-1.29, 4.48, -8.311], [-1.27, 0.903, -8.299], [0.009, 3.642, -8.29], [-0.005, 0.004, -8.271], [-2.562, 2.701, -7.034], [0.005, 2.724, -7.017], [1.276, 1.806, -7.0], [-1.284, 5.413, -7.013], [-1.271, 1.814, -7.006], [-2.558, 6.321, -7.002], [-2.558, 3.602, -5.745], [-3.836, 4.5, -5.74], [-0.004, -0.008, -5.731], [-1.282, 4.505, -5.742], [0.002, 3.611, -5.735], [-1.277, 0.894, -5.737], [-2.554, 2.702, -4.473], [-1.276, 5.416, -4.461], [1.274, 1.802, -4.462], [-2.556, 6.313, -4.468], [-0.008, 2.702, -4.472], [-1.281, 1.798, -4.463], [-1.278, 4.517, -3.194], [-3.832, 4.517, -3.194], [-1.278, 0.903, -3.194], [-2.555, 3.613, -3.194], [-5.11, 3.613, -3.194], [0.0, 3.613, -3.194], [-2.555, 2.71, -1.916], [-2.555, 6.323, -1.916], [0.0, 2.71, -1.916], [-1.278, 5.42, -1.916], [1.278, 1.807, -1.916], [-1.278, 1.807, -1.916], [-1.278, 4.517, -0.639], [-3.832, 4.517, -0.639], [-1.278, 0.903, -0.639], [-2.555, 3.613, -0.639], [0.0, 0.0, -0.639], [0.0, 3.613, -0.639], [-2.555, 2.71, 0.639], [-2.555, 6.323, 0.639], [0.0, 2.71, 0.639], [-1.278, 5.42, 0.639], [-3.832, 5.42, 0.639], [-1.278, 1.807, 0.639], [-1.278, 4.517, 1.916], [-3.832, 4.517, 1.916], [-1.278, 0.903, 1.916], [-2.555, 3.613, 1.916], [-5.11, 3.613, 1.916], [0.0, 3.613, 1.916], [-2.555, 2.71, 3.194], [-2.555, 6.323, 3.194], [0.0, 2.71, 3.194], [-1.278, 5.42, 3.194], [1.278, 1.807, 3.194], [-1.278, 1.807, 3.194], [-3.832, 4.509, 4.469], [-1.281, 4.508, 4.468], [0.002, -0.004, 4.462], [-1.274, 0.895, 4.476], [-2.555, 3.608, 4.461], [0.001, 3.613, 4.461], [-2.547, 6.319, 5.734], [-1.274, 5.418, 5.728], [1.286, 1.812, 5.728], [0.002, 2.7, 5.735], [-2.553, 2.701, 5.741], [-1.275, 1.806, 5.74], [-1.274, 4.52, 6.997], [0.01, 0.006, 7.0], [-3.825, 4.53, 7.007], [-0.006, 3.607, 7.002], [-2.549, 3.62, 6.999], [-1.281, 0.897, 7.027], [-1.267, 5.43, 8.266], [-2.539, 6.323, 8.29], [1.289, 1.841, 8.281], [-0.01, 2.682, 8.304], [-1.281, 1.786, 8.312], [-2.546, 2.689, 8.322], [-2.559, 3.713, 9.466], [-1.281, 4.495, 9.476], [0.062, 0.077, 9.487], [-3.807, 4.528, 9.487], [-0.045, 3.625, 9.528], [1.281, 4.439, 9.626], [1.334, 2.971, 11.399], [-1.081, 2.092, 11.466], [-1.171, 4.79, 11.454], [-3.824, 3.803, 11.473], [0.103, 3.865, 13.57], [-2.467, 5.66, 13.578], [0.078, 1.151, 13.578], [-2.449, 2.959, 13.575], [-3.738, 3.86, 15.74], [-1.185, 2.053, 15.736], [1.37, 2.954, 15.744], [-1.186, 4.766, 15.743], [-2.463, 5.666, 17.881], [0.091, 3.86, 17.881], [0.09, 1.15, 17.881], [-2.464, 2.958, 17.882], [-3.741, 3.86, 20.023], [-1.188, 2.053, 20.026], [1.367, 2.954, 20.02], [-1.189, 4.767, 20.021]]}, "structure_relaxed_in_r2scan": {"lattice_angstrom": [[2.555, 3.613, 0.0], [-5.11, 3.613, 0.0], [1.295, -1.831, 35.694]], "species": ["Ti", "Ti", "Ru", "Ru", "Ru", "Ti", "Ru", "Ti", "N", "B", "N", "B", "N", "B", "N", "B", "N", "N", "B", "B", "N", "N", "B", "B", "B", "N", "B", "N", "B", "N", "B", "N", "N", "B", "B", "N", "N", "B", "N", "N", "N", "B", "B", "B", "N", "N", "N", "B", "B", "B", "N", "N", "N", "B", "B", "B", "N", "N", "N", "B", "B", "B", "N", "N", "N", "B", "B", "B", "N", "N", "N", "B", "B", "B", "N", "N", "B", "N", "B", "B", "N", "B", "B", "N", "N", "B", "N", "B", "N", "B", "B", "N", "B", "N", "B", "N", "B", "N", "B", "N", "B", "N", "B", "N", "Ti", "Ru", "Ti", "Ru", "Ru", "Ru", "Ti", "Ti", "Ru", "Ru", "Ti", "Ti", "Ru", "Ru", "Ti", "Ti", "Ru", "Ru", "Ti", "Ti"], "cartesian_positions_angstrom": [[-3.757, 4.854, -13.559], [-1.222, 3.047, -13.581], [1.343, 3.955, -13.583], [-1.227, 5.76, -13.56], [-0.029, 2.106, -11.502], [-2.508, 6.696, -11.45], [-2.379, 3.948, -11.456], [0.016, 4.86, -11.415], [-2.573, 2.63, -9.638], [-1.354, 5.426, -9.545], [0.024, 2.717, -9.491], [-1.217, 1.882, -9.512], [-2.575, 6.311, -9.488], [1.269, 1.89, -9.487], [-3.831, 4.492, -8.326], [-2.56, 3.592, -8.329], [-1.293, 4.495, -8.311], [-1.268, 0.916, -8.298], [0.008, 3.655, -8.301], [-0.005, 0.014, -8.292], [-2.561, 2.702, -7.038], [0.008, 2.721, -7.019], [1.278, 1.808, -7.017], [-1.288, 5.415, -7.024], [-1.27, 1.819, -7.02], [-2.559, 6.323, -7.012], [-2.556, 3.609, -5.75], [-3.833, 4.51, -5.751], [-0.002, -0.006, -5.741], [-1.28, 4.512, -5.752], [0.005, 3.616, -5.743], [-1.273, 0.906, -5.749], [-2.554, 2.709, -4.473], [-1.276, 5.417, -4.47], [1.279, 1.804, -4.471], [-2.554, 6.321, -4.465], [0.002, 2.709, -4.468], [-1.277, 1.805, -4.472], [-1.278, 4.517, -3.194], [-3.832, 4.517, -3.194], [-1.278, 0.903, -3.194], [-2.555, 3.613, -3.194], [-5.11, 3.613, -3.194], [0.0, 3.613, -3.194], [-2.555, 2.71, -1.916], [-2.555, 6.323, -1.916], [0.0, 2.71, -1.916], [-1.278, 5.42, -1.916], [1.278, 1.807, -1.916], [-1.278, 1.807, -1.916], [-1.278, 4.517, -0.639], [-3.832, 4.517, -0.639], [-1.278, 0.903, -0.639], [-2.555, 3.613, -0.639], [0.0, 0.0, -0.639], [0.0, 3.613, -0.639], [-2.555, 2.71, 0.639], [-2.555, 6.323, 0.639], [0.0, 2.71, 0.639], [-1.278, 5.42, 0.639], [-3.832, 5.42, 0.639], [-1.278, 1.807, 0.639], [-1.278, 4.517, 1.916], [-3.832, 4.517, 1.916], [-1.278, 0.903, 1.916], [-2.555, 3.613, 1.916], [-5.11, 3.613, 1.916], [0.0, 3.613, 1.916], [-2.555, 2.71, 3.194], [-2.555, 6.323, 3.194], [0.0, 2.71, 3.194], [-1.278, 5.42, 3.194], [1.278, 1.807, 3.194], [-1.278, 1.807, 3.194], [-3.83, 4.518, 4.47], [-1.278, 4.518, 4.469], [0.002, -0.001, 4.472], [-1.277, 0.901, 4.473], [-2.554, 3.612, 4.47], [-0.001, 3.612, 4.469], [-2.553, 6.321, 5.748], [-1.278, 5.415, 5.745], [1.28, 1.805, 5.748], [-0.003, 2.704, 5.749], [-2.553, 2.703, 5.75], [-1.278, 1.798, 5.753], [-1.277, 4.515, 7.015], [0.01, 0.008, 7.018], [-3.825, 4.525, 7.025], [-0.006, 3.606, 7.022], [-2.552, 3.614, 7.017], [-1.279, 0.891, 7.04], [-1.278, 5.432, 8.296], [-2.54, 6.335, 8.298], [1.29, 1.851, 8.303], [-0.014, 2.688, 8.312], [-1.28, 1.782, 8.331], [-2.549, 2.685, 8.329], [-2.558, 3.698, 9.489], [-1.29, 4.503, 9.491], [0.068, 0.075, 9.514], [-3.801, 4.528, 9.496], [-0.072, 3.615, 9.548], [1.264, 4.431, 9.639], [1.302, 3.037, 11.414], [-1.095, 2.13, 11.462], [-1.221, 4.875, 11.455], [-3.854, 3.901, 11.504], [0.063, 3.936, 13.564], [-2.478, 5.745, 13.586], [0.066, 1.224, 13.584], [-2.469, 3.031, 13.563], [-3.761, 3.929, 15.721], [-1.203, 2.127, 15.719], [1.349, 3.026, 15.711], [-1.204, 4.84, 15.712], [-2.479, 5.736, 17.849], [0.073, 3.928, 17.849], [0.075, 1.216, 17.848], [-2.48, 3.03, 17.849], [-3.758, 3.926, 19.977], [-1.2, 2.123, 19.978], [1.352, 3.022, 19.986], [-1.201, 4.836, 19.985]]}}], "run_times": ["structure search with the learned potential PET-MAD, 4 runs (124 to 235 atoms): 655 to 1,197 s each on 16 vCPUs (AMD EPYC).", "r²SCAN relaxation in our DFT code (124 atoms): 213 s on 16 vCPUs (AMD EPYC).", "r²SCAN single point in our DFT code (124 atoms): 213 s on 16 vCPUs (AMD EPYC)."]}